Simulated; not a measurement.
{"formula": "RhPt6Sn", "space_group": "P4/mmm", "property": "magnetocrystalline anisotropy and orbital moments", "method": {"name": "r²SCAN with spin–orbit coupling, in the projected form, by second variation, summed by tetrahedra", "program": "dft", "known_error": "On 20 ferromagnetic metals in our tests, given their measured structures and orders, it had the measured easy direction for 16 and the anisotropy constant within a factor of two for 10, but another order can reverse its sign. r²SCAN has no unique form for spins that can tilt. On 60 random magnets with small cells, in the DFT code but with smearing, older PAW data and coarser k-meshes, the spin–orbit part in its multicollinear form, which we trust less, differed from the projected form's by a median of 21%, and had the other sign for 6. In the projected form, second variation came within 10% of self-consistent runs for 56 of the 58 of those that had both."}, "notes": ["In the calculated order, spins are parallel out to 5.62 Å, and opposed in 1/3 of the Rh–Rh pairs at 7.94 Å and in half at 8.88 Å. The real crystal's pattern can be another.", "With so heavy an element, second variation can be a third off a self-consistent result.", "The anisotropy is for 0 K, and includes the dipolar energy. We haven't tested the orbital moments against measurements.", "An element's sites are numbered as they come in the structure.", "The remaining notes are on the crystal's structure and ground state.", "The magnetic orders were compared without spin–orbit coupling, which is strong on Rh, and can change which is lowest.", "r²SCAN can give a metal moments that are too large, or that the real one lacks, and can choose the wrong order."], "values": {"anisotropy_constant_MJ_per_m3": -1.6, "anisotropy_energy_meV_per_magnetic_atom": -1.3, "easy_plane_at_right_angles_to": "c", "direction_is_clear_of_the_k_point_error": true, "orbital_moments_μB": {"spins along c": {"Rh": 0.022, "Pt1": 0.071, "Pt3": 0.059}, "spins along a": {"Rh": 0.062, "Pt1": 0.077, "Pt3": 0.05}}}, "structure": {"cell": {"a": 3.974, "c": 7.939}, "sites": [["Rh", "1a", 0, 0, 0], ["Pt", "1c", 0.5, 0.5, 0], ["Pt", "1d", 0.5, 0.5, 0.5], ["Pt", "4i", 0, 0.5, 0.2436], ["Sn", "1b", 0, 0, 0.5]], "relaxed_in": "r²SCAN", "starting_structure": "a calculated one from the Alexandria database"}, "ground_state": {"method": "r²SCAN", "program": "dft", "energy_above_hull_meV_per_atom": 51, "magnetic_order": "antiferromagnetic"}, "notes_on_the_results": {"notes": ["Spin–orbit coupling is added to the collinear state by second variation. In r²SCAN the spin moments within atomic spheres are Rh ±1.16, Pt1 ±0.30, Pt3 ±0.24 μB.", "The spins lie in the plane at right angles to c. Along c they cost 1.25 meV per magnetic atom more, so K = −1.60 MJ/m³, to within about 0.12 from the k-points and how they are summed.", "In meV per magnetic atom, the energy along a less that along c is made of −1.41 from spin–orbit coupling in second variation with smearing, +0.18 from removing the smearing and −0.02 from the dipolar fields between the atoms (without a sample's shape). Half the change in each element's spin–orbit energy is Rh −0.76, Pt +0.14, Sn −0.09. That splits what two elements cause together equally between them, and would add up to the first part if second order were exact. Here the shares add up to −0.71, which is far from it, so they are at best a rough guide to which element causes the anisotropy.", "Orbital moments are means over a site's atoms, projected on orthogonalised (Löwdin) atomic orbitals, in second variation, and positive where parallel to the atom's spin.", "The dipolar part is summed over the spin density of the run without spin–orbit coupling. It leaves out each atom's field on itself, taking an atom to be all the points that lie nearest to it.", "In its projected form, r²SCAN sees the spin density only along the direction that is being tested, so a tilt of the spins away from that direction has no exchange field.", "By the DFT code's own check, second variation's spin–orbit part may be off even in sign, through terms of higher order in the coupling or too coarse a k-mesh.", "The finest k-mesh has 5,400 points. The directions' energies are summed on it by tetrahedra, which have no smearing but converge more slowly with the k-mesh. The density, the spin and orbital moments and the elements' shares have a Gaussian smearing of 0.1 eV. The PAW data and the cutoff, of 627 eV, are the defaults of the DFT code."]}, "run_times": {"this_property": ["r²SCAN single point (16 atoms, 200 k-points, spin-polarised): 30 s on 8 vCPUs (Intel Xeon).", "NumPy and SciPy, dipolar sum over the spin density: 8 s on 8 vCPUs (Intel Xeon).", "r²SCAN single point with force-theorem magnetic anisotropy, continued from the converged state, 2 runs (16 atoms, 200 k-points, spin-polarised): 4.7 min (1,600-point k-mesh for the non-self-consistent bands) and 9.7 min (5,400-point k-mesh for the non-self-consistent bands) on 8 vCPUs (Intel Xeon).", "Together these used 2.0 vCPU-hours."]}}